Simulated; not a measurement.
{"subject": "Diffusion of Zn along the Σ7 (321)[-111] symmetric tilt boundary of Cu (fcc)", "series": ["Solutes and the host's own atoms diffusing along the Σ7 (321)[-111] symmetric tilt boundary of Cu (fcc), in which the moving element changes", "Diffusion of Zn along grain boundaries of Cu (fcc), in which the boundary changes", "Diffusion of Zn along the Σ7 (321)[-111] symmetric tilt boundary of metals, in which the host changes"], "method": "Plane-wave PAW r²SCAN, at a cutoff of 450 eV, with no spin–orbit coupling, zero-point energy, tunnelling or entropy. The periodic cell has 200 sites and one defect, 9.1 Å from its images. Its size is fixed, as are the atoms at its second boundary, 12.2 Å away. The perfect crystal's cell has 108 sites, and meshes that are about as dense. A learned potential proposed the defect's forms and the hops between them, some of several atoms at once, within about 4.5 Å of the boundary. An optimiser of ours then relaxed on r²SCAN's forces the forms that might be lowest, and the forms and saddles of the lowest routes, aiming at 0.03 eV/Å, on 4 k-points and with a Gaussian smearing of 0.25 eV. Those runs had no spin. Hops in which atoms pass from site to site in a ring round the cell were left out. Each relaxed hop was traced from end to end, in steps that move no atom by more than about 1 Å, so a short one may have no points but its ends and its top. No frequencies were calculated. Each energy is a single point on 26 k-points, with a search for lower electronic states, extrapolated from a smearing of 0.15 eV. There the program solves a few k-points and interpolates to the rest, and the search's trials take a coarser mesh. The other methods are such single points on r²SCAN's deciding structures, on 26 k-points, scaled to their own volume of Cu: PBEsol (360 eV, lengths × 0.9964) and RPBE (360 eV, lengths × 1.0269). Lengths, charges and moments are r²SCAN's. A route is a chain of hops that carries Zn on without end, at least partly along the named direction, and its migration barrier is its highest point over that defect's lowest form. A guest and its vacancy or extra atom travel together, within about half the cell's width, so routes on which they part are left out. Each activation energy counts from the lowest state in its own cell, so where the boundary binds the mover it can have a higher one than the crystal and still carry more. An activation energy adds the cost of forming that defect from the lowest state of Zn in the same cell, with the host's atoms taken from or given to the perfect crystal.", "known_errors": "In random cases without a gap, a second search, twice as hard and on another potential, changed the easiest direction's value by 0.03 eV on average (2% of the mean value), and by over 0.1 eV in 4 of 32, and the other direction's by 0.02 eV on average (1% of the mean value), and by over 0.1 eV in 3 of 32. In tests, mostly of metals' grain boundaries, a new search in a cell of about twice the area changed the easiest direction's value by 0.15 eV on average (8% of the mean value), and by over 0.1 eV in 7 of 12, and the other direction's by 0.13 eV on average (6% of the mean value), and by over 0.1 eV in 3 of 11. One ordered boundary or interface at 0 K isn't a real one, which is more disordered and has many routes.", "lab_check": "This sort missed its lab check, of activation energies in metals. Differences between guests in one metal were off by 0.41 eV, or 148% of their measured size. Differences between metals' self-diffusion were off by 0.50 eV, or 54% of their measured size. Most guests' measurements are of the triple product, which includes segregation, and were compared with the route's top over the guest in the perfect crystal. The median of three of our higher-energy boundaries stood for a polycrystal. Each was taken in its easiest direction, though a real polycrystal needs the harder ones too.", "clean_boundary": {"method": "r²SCAN", "crystal": "fcc", "sigma": 7, "disorientation_deg": 38.21, "energy_J_m2": 0.951, "excess_volume_A": 0.25, "work_of_separation_J_m2": 2.79, "roomiest_hole_radius_A": 1.97, "roomiest_hole_radius_in_the_bulk_A": 1.79, "repeat_in_coincidence_cells": 1, "found_by": "A search of 1,609 trials on interatomic potentials, ranked by the learned PET-MAD, varied the grains' slide, the boundary's number of atoms and its repeat, at the crystal's composition. r²SCAN relaxed the lowest candidates, and this is the lowest of those that ended soundly, or the simplest that ties with it."}, "in_the_perfect_crystal": [{"defect": "Zn on a site", "searched": {"PET-MAD": {"starts": 5, "forms": 1}, "r²SCAN": {"forms": 1}}, "forms": [{"form": "A", "Zn": {"neighbours_A": {"Cu": [2.54, 2.54, 2.54, 2.54, 2.54, 2.54, 2.54, 2.54, 2.54, 2.55, 2.55, 2.55]}, "next_atom_beyond_those_A": 3.58, "Voronoi_volume_A3": 11.6, "from_the_nearest_Cu_site_A": 0.0, "Bader_charge_e": 0.24}, "over_the_lowest_form_eV": {"r²SCAN": 0.0}}], "lowest_form_over_the_lowest_state_of_Zn_here_eV": {"r²SCAN": 0.0, "PBEsol": 0.0, "RPBE": 0.0}}, {"defect": "Zn in place of Cu, with one Cu vacancy", "searched": {"PET-MAD": {"starts": 20, "forms": 8, "paths": 21}, "r²SCAN": {"forms": 8, "paths": 2, "further_tops_looked_at": 9}}, "forms": [{"form": "A", "Zn": {"neighbours_A": {"Cu": [2.5, 2.51, 2.51, 2.51, 2.53, 2.53, 2.56, 2.56, 2.57, 2.57, 2.6]}, "next_atom_beyond_those_A": 3.5, "Voronoi_volume_A3": 12.6, "from_the_nearest_Cu_site_A": 0.07, "Bader_charge_e": 0.24}, "emptiest_Cu_site_before_it_was_emptied": {"neighbours_A": {"Cu": [2.53, 2.53, 2.53, 2.53, 2.53, 2.53, 2.53, 2.53, 2.53, 2.53, 2.53, 2.53]}, "next_atom_beyond_those_A": 3.58, "Voronoi_volume_A3": 11.4}, "nearest_atom_to_that_site_now_A": 2.46, "Zn_to_that_A": 2.46, "over_the_lowest_form_eV": {"r²SCAN": 0.0}}, {"form": "B", "Zn": {"neighbours_A": {"Cu": [2.54, 2.54, 2.54, 2.54, 2.54, 2.54, 2.55, 2.55, 2.55, 2.55, 2.55, 2.55]}, "next_atom_beyond_those_A": 3.58, "Voronoi_volume_A3": 11.7, "from_the_nearest_Cu_site_A": 0.0, "Bader_charge_e": 0.25}, "emptiest_Cu_site_before_it_was_emptied": {"neighbours_A": {"Cu": [2.53, 2.53, 2.53, 2.53, 2.53, 2.53, 2.53, 2.53, 2.53, 2.53, 2.53, 2.53]}, "next_atom_beyond_those_A": 3.58, "Voronoi_volume_A3": 11.4}, "nearest_atom_to_that_site_now_A": 2.49, "Zn_to_that_A": 7.58, "over_the_lowest_form_eV": {"r²SCAN": 0.06}}, {"form": "C", "Zn": {"neighbours_A": {"Cu": [2.53, 2.54, 2.54, 2.54, 2.54, 2.54, 2.55, 2.55, 2.55, 2.55, 2.55, 2.55]}, "next_atom_beyond_those_A": 3.57, "Voronoi_volume_A3": 11.7, "from_the_nearest_Cu_site_A": 0.01, "Bader_charge_e": 0.24}, "emptiest_Cu_site_before_it_was_emptied": {"neighbours_A": {"Cu": [2.53, 2.53, 2.53, 2.53, 2.53, 2.53, 2.53, 2.53, 2.53, 2.53, 2.53, 2.53]}, "next_atom_beyond_those_A": 3.58, "Voronoi_volume_A3": 11.4}, "nearest_atom_to_that_site_now_A": 2.49, "Zn_to_that_A": 4.37, "over_the_lowest_form_eV": {"r²SCAN": 0.07}}], "lowest_form_over_the_lowest_state_of_Zn_here_eV": {"r²SCAN": 1.09, "PBEsol": 1.18, "RPBE": 0.94}, "main_hops": [{"hop": 1, "between_forms": ["A", "A"], "atoms_that_move_A": [["Zn", 2.39]], "Zn_at_the_top": {"neighbours_A": {"Cu": [2.34, 2.35, 2.35, 2.35, 2.73, 2.73, 2.74, 2.74]}, "next_atom_beyond_those_A": 3.32, "Voronoi_volume_A3": 14.5, "Bader_charge_e": 0.32}, "top_over_its_two_ends_eV": {"r²SCAN": [0.59, 0.59]}, "top_over_the_lowest_form_eV": {"r²SCAN": 0.59}}, {"hop": 2, "between_forms": ["A", "C"], "atoms_that_move_A": [["Cu", 2.46]], "Cu_at_the_top": {"neighbours_A": {"Cu": [2.33, 2.34, 2.34, 2.34, 2.72, 2.72, 2.72, 2.72]}, "next_atom_beyond_those_A": 3.27, "Voronoi_volume_A3": 14.4, "Bader_charge_e": 0.08}, "top_over_its_two_ends_eV": {"r²SCAN": [0.81, 0.74]}, "top_over_the_lowest_form_eV": {"r²SCAN": 0.81}}], "lowest_route_in_any_direction": {"hops_in_a_repeat": 7, "repeat_A": 2.53, "highest_hop": 2, "migration_barrier_eV": {"r²SCAN": 0.81, "PBEsol": 0.82, "RPBE": 0.7}}}, {"defect": "Zn as an interstitial, or on a site beside an interstitial Cu atom", "not_calculated": "The learned potential put this defect's forms, and any routes that it found, over 1 eV above another's."}], "at_the_boundary": [{"defect": "Zn on a site", "searched": {"PET-MAD": {"starts": 35, "forms": 19}, "r²SCAN": {"forms": 8}}, "forms": [{"form": "A", "Zn": {"height_A": 0.74, "neighbours_A": {"Cu": [2.48, 2.56, 2.58, 2.59, 2.6, 2.6, 2.62, 2.68, 2.79, 2.79, 2.85, 2.87, 3.11]}, "next_atom_beyond_those_A": 3.37, "Voronoi_volume_A3": 13.5, "from_the_nearest_Cu_site_A": 0.07, "Bader_charge_e": 0.31}, "over_the_lowest_form_eV": {"r²SCAN": 0.0}}, {"form": "B", "Zn": {"height_A": 0.51, "neighbours_A": {"Cu": [2.46, 2.47, 2.47, 2.58, 2.59, 2.6, 2.62, 2.62, 2.63, 2.67, 2.68, 2.9]}, "next_atom_beyond_those_A": 3.5, "Voronoi_volume_A3": 12.6, "from_the_nearest_Cu_site_A": 0.02, "Bader_charge_e": 0.25}, "over_the_lowest_form_eV": {"r²SCAN": 0.03}}, {"form": "C", "Zn": {"height_A": 0.99, "neighbours_A": {"Cu": [2.36, 2.44, 2.46, 2.47, 2.51, 2.57, 2.6, 2.63, 2.64, 2.86, 2.91]}, "next_atom_beyond_those_A": 3.08, "Voronoi_volume_A3": 12.6, "from_the_nearest_Cu_site_A": 0.08, "Bader_charge_e": 0.26}, "over_the_lowest_form_eV": {"r²SCAN": 0.06}}], "lowest_form_over_the_lowest_state_of_Zn_here_eV": {"r²SCAN": 0.0, "PBEsol": 0.0, "RPBE": 0.0}}, {"defect": "Zn in place of Cu, with one Cu vacancy", "searched": {"PET-MAD": {"starts": 292, "forms": 249, "paths": 307}, "r²SCAN": {"forms": 16, "paths": 7, "further_tops_looked_at": 11}}, "forms": [{"form": "A", "Zn": {"height_A": 0.63, "neighbours_A": {"Cu": [2.51, 2.53, 2.61, 2.65, 2.69, 2.71, 2.71, 2.72, 2.75, 2.83, 2.94, 2.99, 3.06]}, "next_atom_beyond_those_A": 3.21, "Voronoi_volume_A3": 14.3, "from_the_nearest_Cu_site_A": 0.25, "Bader_charge_e": 0.31}, "emptiest_Cu_site_before_it_was_emptied": {"height_A": 0.41, "neighbours_A": {"Cu": [2.31, 2.35, 2.36, 2.4, 2.44, 2.45, 2.46, 2.48, 2.61, 2.81]}, "next_atom_beyond_those_A": 3.28, "Voronoi_volume_A3": 11.3}, "nearest_atom_to_that_site_now_A": 1.99, "Zn_to_that_A": 2.28, "over_the_lowest_form_eV": {"r²SCAN": 0.0}}, {"form": "B", "Zn": {"height_A": 0.69, "neighbours_A": {"Cu": [2.47, 2.52, 2.54, 2.56, 2.57, 2.6, 2.61, 2.66, 2.74, 2.82, 2.84]}, "next_atom_beyond_those_A": 3.18, "Voronoi_volume_A3": 13.6, "from_the_nearest_Cu_site_A": 0.42, "Bader_charge_e": 0.27}, "emptiest_Cu_site_before_it_was_emptied": {"height_A": 0.41, "neighbours_A": {"Cu": [2.31, 2.35, 2.36, 2.4, 2.44, 2.45, 2.46, 2.48, 2.61, 2.81]}, "next_atom_beyond_those_A": 3.28, "Voronoi_volume_A3": 11.3}, "nearest_atom_to_that_site_now_A": 1.96, "Zn_to_that_A": 1.96, "over_the_lowest_form_eV": {"r²SCAN": 0.02}}, {"form": "C", "Zn": {"height_A": 1.26, "neighbours_A": {"Cu": [2.47, 2.49, 2.5, 2.52, 2.53, 2.54, 2.61, 2.61, 2.71, 2.79, 3.04]}, "next_atom_beyond_those_A": 3.44, "Voronoi_volume_A3": 13.5, "from_the_nearest_Cu_site_A": 0.45, "Bader_charge_e": 0.25}, "emptiest_Cu_site_before_it_was_emptied": {"height_A": 0.41, "neighbours_A": {"Cu": [2.31, 2.35, 2.36, 2.4, 2.44, 2.45, 2.46, 2.48, 2.61, 2.81]}, "next_atom_beyond_those_A": 3.28, "Voronoi_volume_A3": 11.3}, "nearest_atom_to_that_site_now_A": 1.88, "Zn_to_that_A": 1.88, "over_the_lowest_form_eV": {"r²SCAN": 0.04}}, {"form": "D", "Zn": {"height_A": 0.96, "neighbours_A": {"Cu": [2.36, 2.44, 2.47, 2.5, 2.52, 2.56, 2.59, 2.62, 2.65, 2.85, 2.88]}, "next_atom_beyond_those_A": 3.02, "Voronoi_volume_A3": 12.5, "from_the_nearest_Cu_site_A": 0.1, "Bader_charge_e": 0.27}, "emptiest_Cu_site_before_it_was_emptied": {"height_A": 0.41, "neighbours_A": {"Cu": [2.31, 2.35, 2.36, 2.4, 2.44, 2.45, 2.46, 2.48, 2.61, 2.81]}, "next_atom_beyond_those_A": 3.28, "Voronoi_volume_A3": 11.3}, "nearest_atom_to_that_site_now_A": 1.98, "Zn_to_that_A": 4.43, "over_the_lowest_form_eV": {"r²SCAN": 0.11}}, {"form": "E", "Zn": {"height_A": 0.7, "neighbours_A": {"Cu": [2.41, 2.42, 2.47, 2.49, 2.62, 2.71, 2.85, 2.86, 2.97]}, "next_atom_beyond_those_A": 3.02, "Voronoi_volume_A3": 14.5, "from_the_nearest_Cu_site_A": 0.66, "Bader_charge_e": 0.3}, "emptiest_Cu_site_before_it_was_emptied": {"height_A": 0.66, "neighbours_A": {"Cu": [2.36, 2.43, 2.44, 2.45, 2.45, 2.5, 2.51, 2.51, 2.61, 2.69, 2.82]}, "next_atom_beyond_those_A": 3.4, "Voronoi_volume_A3": 11.8}, "nearest_atom_to_that_site_now_A": 1.88, "Zn_to_that_A": 1.88, "over_the_lowest_form_eV": {"r²SCAN": 0.39}}, {"form": "F", "Zn": {"height_A": 0.7, "neighbours_A": {"Cu": [2.38, 2.39, 2.47, 2.49, 2.51, 2.52, 2.53, 2.59, 2.8, 2.85]}, "next_atom_beyond_those_A": 3.22, "Voronoi_volume_A3": 13.2, "from_the_nearest_Cu_site_A": 0.13, "Bader_charge_e": 0.22}, "emptiest_Cu_site_before_it_was_emptied": {"height_A": 1.05, "neighbours_A": {"Cu": [2.35, 2.44, 2.44, 2.45, 2.48, 2.53, 2.56, 2.58, 2.59, 2.79, 2.91]}, "next_atom_beyond_those_A": 3.14, "Voronoi_volume_A3": 12.2}, "nearest_atom_to_that_site_now_A": 2.02, "Zn_to_that_A": 2.33, "over_the_lowest_form_eV": {"r²SCAN": 0.43}}, {"form": "G", "Zn": {"height_A": 0.92, "neighbours_A": {"Cu": [2.35, 2.46, 2.5, 2.55, 2.58, 2.62, 2.63, 2.72, 2.78, 2.97]}, "next_atom_beyond_those_A": 3.0, "Voronoi_volume_A3": 13.9, "from_the_nearest_Cu_site_A": 0.33, "Bader_charge_e": 0.29}, "emptiest_Cu_site_before_it_was_emptied": {"height_A": 0.66, "neighbours_A": {"Cu": [2.36, 2.43, 2.44, 2.45, 2.45, 2.5, 2.51, 2.51, 2.61, 2.69, 2.82]}, "next_atom_beyond_those_A": 3.4, "Voronoi_volume_A3": 11.8}, "nearest_atom_to_that_site_now_A": 2.06, "Zn_to_that_A": 2.15, "over_the_lowest_form_eV": {"r²SCAN": 0.43}}], "lowest_form_over_the_lowest_state_of_Zn_here_eV": {"r²SCAN": 0.3, "PBEsol": 0.31, "RPBE": 0.24}, "main_hops": [{"hop": 1, "between_forms": ["F", "G"], "atoms_that_move_A": [["Zn", 2.03]], "Zn_at_the_top": {"height_A": 0.8, "neighbours_A": {"Cu": [2.3, 2.37, 2.5, 2.52, 2.59, 2.74, 2.79, 2.91]}, "next_atom_beyond_those_A": 2.93, "Voronoi_volume_A3": 14.4, "Bader_charge_e": 0.3}, "top_over_its_two_ends_eV": {"r²SCAN": [0.16, 0.16]}, "top_over_the_lowest_form_eV": {"r²SCAN": 0.59}}, {"hop": 2, "between_forms": ["D", "E"], "atoms_that_move_A": [["Cu", 2.35], ["Cu", 2.35]], "Cu_at_the_top": {"height_A": 0.31, "neighbours_A": {"Cu": [2.32, 2.37, 2.38, 2.44, 2.6, 2.61, 2.61, 2.82, 2.86]}, "next_atom_beyond_those_A": 3.14, "Voronoi_volume_A3": 13.7, "Bader_charge_e": 0.02}, "top_over_its_two_ends_eV": {"r²SCAN": [0.64, 0.36]}, "top_over_the_lowest_form_eV": {"r²SCAN": 0.75}}, {"hop": 3, "between_forms": ["D", "one that isn't listed"], "atoms_that_move_A": [["Cu", 2.29], ["Cu", 1.95]], "Cu_at_the_top": {"height_A": 1.71, "neighbours_A": {"Cu": [2.35, 2.37, 2.38, 2.39, 2.59, 2.63, 2.63, 2.73]}, "next_atom_beyond_those_A": 3.05, "Voronoi_volume_A3": 13.8, "Bader_charge_e": 0.03}, "top_over_the_lowest_form_eV": {"r²SCAN": 0.76}}, {"hop": 4, "between_forms": ["G", "one that isn't listed"], "atoms_that_move_A": [["Cu", 2.21]], "Cu_at_the_top": {"height_A": 1.38, "neighbours_A": {"Zn": [2.39], "Cu": [2.42, 2.52, 2.56, 2.59, 2.67, 2.79, 2.84, 2.9, 2.96]}, "next_atom_beyond_those_A": 3.07, "Voronoi_volume_A3": 14.3, "Bader_charge_e": 0.05}, "top_over_the_lowest_form_eV": {"r²SCAN": 0.78}}], "lowest_route_along_[-111]": {"hops_in_a_repeat": 7, "repeat_A": {"[-111]": 2.06, "[1-45]": 3.86}, "highest_hop": 4, "migration_barrier_eV": {"r²SCAN": 0.78, "PBEsol": 0.79, "RPBE": 0.69}}, "lowest_route_along_[1-45]": {"hops_in_a_repeat": 7, "repeat_A": {"[-111]": 2.06, "[1-45]": 3.86}, "highest_hop": 4, "migration_barrier_eV": {"r²SCAN": 0.78, "PBEsol": 0.79, "RPBE": 0.69}}}, {"defect": "Zn as an interstitial, or on a site beside an interstitial Cu atom", "searched": {"PET-MAD": {"starts": 248, "forms": 55, "paths": 443}, "r²SCAN": {"forms": 14, "paths": 3, "further_tops_looked_at": 10}}, "forms": [{"form": "A", "Zn": {"height_A": 0.48, "neighbours_A": {"Cu": [2.48, 2.5, 2.52, 2.61, 2.64, 2.66, 2.67, 2.7, 2.71, 2.76, 2.77, 2.77, 2.8]}, "next_atom_beyond_those_A": 3.57, "Voronoi_volume_A3": 13.0, "from_the_nearest_Cu_site_A": 0.09, "Bader_charge_e": 0.29}, "Cu_atom_farthest_off_a_site": {"height_A": 0.65, "neighbours_A": {"Cu": [2.2, 2.29, 2.31, 2.39, 2.44, 2.46, 2.47, 2.53, 2.57], "Zn": [2.7]}, "next_atom_beyond_those_A": 3.13, "Voronoi_volume_A3": 10.8, "from_the_nearest_Cu_site_A": 1.5}, "Zn_to_that_A": 2.7, "host_atoms_well_off_their_sites": 1, "over_the_lowest_form_eV": {"r²SCAN": 0.0}}, {"form": "B", "Zn": {"height_A": 0.99, "neighbours_A": {"Cu": [2.4, 2.47, 2.49, 2.51, 2.55, 2.61, 2.61, 2.63, 2.7, 2.76, 2.79]}, "next_atom_beyond_those_A": 3.1, "Voronoi_volume_A3": 12.8, "from_the_nearest_Cu_site_A": 0.13, "Bader_charge_e": 0.27}, "Cu_atom_farthest_off_a_site": {"height_A": 0.64, "neighbours_A": {"Cu": [2.2, 2.29, 2.31, 2.39, 2.44, 2.45, 2.47, 2.52, 2.6, 2.66]}, "next_atom_beyond_those_A": 3.13, "Voronoi_volume_A3": 10.8, "from_the_nearest_Cu_site_A": 1.49}, "Zn_to_that_A": 3.6, "host_atoms_well_off_their_sites": 1, "over_the_lowest_form_eV": {"r²SCAN": 0.02}}, {"form": "C", "Zn": {"height_A": 1.67, "neighbours_A": {"Cu": [2.41, 2.47, 2.51, 2.51, 2.52, 2.56, 2.56, 2.56, 2.57, 2.6, 2.64]}, "next_atom_beyond_those_A": 3.49, "Voronoi_volume_A3": 12.1, "from_the_nearest_Cu_site_A": 0.03, "Bader_charge_e": 0.23}, "Cu_atom_farthest_off_a_site": {"height_A": 0.65, "neighbours_A": {"Cu": [2.2, 2.29, 2.3, 2.39, 2.44, 2.46, 2.48, 2.52, 2.59, 2.65]}, "next_atom_beyond_those_A": 3.12, "Voronoi_volume_A3": 10.8, "from_the_nearest_Cu_site_A": 1.5}, "Zn_to_that_A": 3.52, "host_atoms_well_off_their_sites": 1, "over_the_lowest_form_eV": {"r²SCAN": 0.05}}, {"form": "D", "Zn": {"height_A": 1.68, "neighbours_A": {"Cu": [2.42, 2.47, 2.49, 2.5, 2.51, 2.51, 2.57, 2.58, 2.58, 2.61, 2.62]}, "next_atom_beyond_those_A": 3.4, "Voronoi_volume_A3": 12.0, "from_the_nearest_Cu_site_A": 0.02, "Bader_charge_e": 0.23}, "Cu_atom_farthest_off_a_site": {"height_A": 0.65, "neighbours_A": {"Cu": [2.2, 2.29, 2.3, 2.39, 2.44, 2.46, 2.47, 2.52, 2.58, 2.68]}, "next_atom_beyond_those_A": 3.13, "Voronoi_volume_A3": 10.8, "from_the_nearest_Cu_site_A": 1.5}, "Zn_to_that_A": 3.4, "host_atoms_well_off_their_sites": 1, "over_the_lowest_form_eV": {"r²SCAN": 0.06}}, {"form": "E", "Zn": {"height_A": 1.52, "neighbours_A": {"Cu": [2.21, 2.34, 2.37, 2.44, 2.47, 2.5, 2.5, 2.65, 2.65, 2.7]}, "next_atom_beyond_those_A": 3.21, "Voronoi_volume_A3": 11.7, "from_the_nearest_Cu_site_A": 0.72, "Bader_charge_e": 0.22}, "Cu_atom_farthest_off_a_site": {"height_A": 0.67, "neighbours_A": {"Zn": [2.21], "Cu": [2.28, 2.3, 2.4, 2.43, 2.46, 2.48, 2.53, 2.59, 2.68]}, "next_atom_beyond_those_A": 3.11, "Voronoi_volume_A3": 10.8, "from_the_nearest_Cu_site_A": 1.53}, "Zn_to_that_A": 2.21, "host_atoms_well_off_their_sites": 1, "over_the_lowest_form_eV": {"r²SCAN": 0.13}}], "lowest_form_over_the_lowest_state_of_Zn_here_eV": {"r²SCAN": 0.52, "PBEsol": 0.56, "RPBE": 0.47}, "main_hops": [{"hop": 1, "between_forms": ["E", "C"], "atoms_that_move_A": [["Cu", 2.51], ["Zn", 2.44], ["Cu", 1.46], ["Cu", 1.43]], "Zn_at_the_top": {"height_A": 1.48, "neighbours_A": {"Cu": [2.29, 2.29, 2.43, 2.43, 2.47, 2.59, 2.62, 2.65, 2.69]}, "next_atom_beyond_those_A": 3.05, "Voronoi_volume_A3": 12.5, "Bader_charge_e": 0.25}, "top_over_its_two_ends_eV": {"r²SCAN": [0.54, 0.61]}, "top_over_the_lowest_form_eV": {"r²SCAN": 0.67}}, {"hop": 2, "between_forms": ["C", "D"], "atoms_that_move_A": [["Cu", 2.5], ["Cu", 2.42], ["Cu", 0.84], ["Cu", 0.84]], "Cu_at_the_top": {"height_A": 0.53, "neighbours_A": {"Cu": [2.25, 2.29, 2.34, 2.37, 2.57, 2.61, 2.65, 2.82], "Zn": [2.55]}, "next_atom_beyond_those_A": 3.11, "Voronoi_volume_A3": 12.5, "Bader_charge_e": -0.01}, "top_over_its_two_ends_eV": {"r²SCAN": [0.89, 0.88]}, "top_over_the_lowest_form_eV": {"r²SCAN": 0.94}}], "lowest_route_along_[-111]": {"hops_in_a_repeat": 3, "repeat_A": {"[-111]": 2.06, "[1-45]": 3.86}, "highest_hop": 2, "migration_barrier_eV": {"r²SCAN": 0.94, "PBEsol": 0.97, "RPBE": 0.83}}, "lowest_route_along_[1-45]": {"hops_in_a_repeat": 3, "repeat_A": {"[-111]": 2.06, "[1-45]": 3.86}, "highest_hop": 2, "migration_barrier_eV": {"r²SCAN": 0.94, "PBEsol": 0.97, "RPBE": 0.83}}}], "result": {"in the perfect crystal": {"carried_in_r²SCAN_by": "Zn in place of Cu, with one Cu vacancy", "activation_energy_eV": {"r²SCAN": 1.91, "PBEsol": 2.01, "RPBE": 1.64}}, "along [-111]": {"carried_in_r²SCAN_by": "Zn in place of Cu, with one Cu vacancy", "activation_energy_eV": {"r²SCAN": 1.08, "PBEsol": 1.11, "RPBE": 0.93}}, "along [1-45]": {"carried_in_r²SCAN_by": "Zn in place of Cu, with one Cu vacancy", "activation_energy_eV": {"r²SCAN": 1.08, "PBEsol": 1.11, "RPBE": 0.93}}, "segregation_energy_eV_negative_if_bound": {"r²SCAN": -0.13, "PBEsol": -0.15, "RPBE": -0.13}, "easiest_top_over_the_lowest_state_in_the_perfect_crystal_eV": {"r²SCAN": 0.95, "PBEsol": 0.96, "RPBE": 0.8}, "easiest_direction_less_the_perfect_crystal_eV": {"r²SCAN": -0.83, "PBEsol": -0.9, "RPBE": -0.71}, "agreement": "The methods agree on the sign. In r²SCAN, PBEsol and RPBE the activation energy is lower along the boundary. They span 0.19 eV, or 21% of the largest.", "with_the_segregation_energy_counted": {"about": "That difference plus the segregation energy is the change in the activation energy of the flux of Zn, while it's dilute and in equilibrium with the perfect crystal. A strongly bound one soon fills its sites, and then gains less.", "easiest_direction_less_the_perfect_crystal_eV": {"r²SCAN": -0.96, "PBEsol": -1.05, "RPBE": -0.84}, "agreement": "The methods agree on the sign. In r²SCAN, PBEsol and RPBE that flux has a lower activation energy along the boundary. They span 0.21 eV, or 20% of the largest."}, "log10_rates": {"about": "The common logarithm of (kT/h) exp(−E/kT), per second, with that activation energy as E. The prefactor is assumed, and entropies and correlation are left out, so it may be off by a few powers of ten.", "at_100_C": {"easiest direction": {"r²SCAN": -1.7, "PBEsol": -2.1, "RPBE": 0.3, "spread": 2.4}, "perfect crystal": {"r²SCAN": -12.9, "PBEsol": -14.3, "RPBE": -9.3, "spread": 5.0}}, "at_400_C": {"easiest direction": {"r²SCAN": 5.1, "PBEsol": 4.8, "RPBE": 6.2, "spread": 1.4}, "perfect crystal": {"r²SCAN": -1.2, "PBEsol": -1.9, "RPBE": 0.9, "spread": 2.8}}}}, "structures": {"of": "Zn in place of Cu, with one Cu vacancy, at the boundary, relaxed in r²SCAN", "cell_A": [[8.2576, -3.8621, 0.0], [8.2576, 7.7243, 0.0], [0.0, 0.0, 24.3917]], "boundary_at_z_A": 12.2, "symbols": "Cu Cu Cu Cu Cu Cu Cu Cu Cu Cu Cu Cu Cu Cu Cu Cu Cu Cu Cu Cu Cu Cu Cu Cu Cu Cu Cu Cu Cu Cu Cu Cu Cu Cu Cu Cu Cu Cu Cu Cu Cu Cu Cu Cu Cu Cu Cu Cu Cu Cu Cu Cu Cu Cu Cu Cu Cu Cu Cu Cu Cu Cu Cu Cu Cu Cu Cu Cu Cu Cu Cu Cu Cu Cu Cu Cu Cu Cu Cu Cu Cu Cu Cu Cu Cu Cu Cu Cu Cu Cu Cu Cu Cu Cu Cu Cu Cu Cu Cu Cu Cu Cu Cu Cu Cu Cu Cu Cu Cu Cu Cu Cu Cu Cu Cu Cu Cu Cu Cu Cu Cu Cu Cu Cu Cu Cu Cu Cu Cu Cu Cu Cu Cu Cu Cu Cu Cu Cu Cu Cu Cu Cu Cu Cu Cu Cu Cu Cu Cu Cu Cu Cu Cu Cu Cu Cu Cu Cu Cu Cu Cu Cu Cu Cu Cu Cu Cu Cu Cu Cu Cu Cu Cu Cu Cu Cu Cu Cu Cu Cu Cu Cu Cu Cu Cu Cu Cu Cu Cu Cu Cu Cu Cu Cu Cu Cu Cu Cu Zn", "lowest_form_A": [[3.16, 2.96, 0.66], [1.23, 4.42, 1.05], [1.23, 1.7, 1.67], [-0.83, 3.09, 1.84], [2.9, 2.94, 22.71], [2.79, 5.34, 23.58], [-1.18, 4.05, 23.87], [0.8, 2.63, 23.99], [9.36, 2.96, 0.66], [7.43, 4.42, 1.05], [7.43, 1.7, 1.67], [5.36, 3.09, 1.84], [9.1, 2.94, 22.71], [8.98, 5.34, 23.58], [5.01, 4.05, 23.87], [6.99, 2.63, 23.99], [7.29, 6.82, 0.66], [5.36, 8.28, 1.05], [5.36, 5.57, 1.67], [3.3, 6.95, 1.84], [7.03, 6.8, 22.71], [6.92, 9.2, 23.58], [2.94, 7.92, 23.87], [4.93, 6.49, 23.99], [13.49, 6.82, 0.66], [11.56, 8.28, 1.05], [11.56, 5.57, 1.67], [9.49, 6.95, 1.84], [13.23, 6.8, 22.71], [13.11, 9.2, 23.58], [9.14, 7.92, 23.87], [11.12, 6.49, 23.99], [3.3, 4.54, 2.5], [1.25, 5.94, 3.02], [1.21, 3.45, 3.42], [-0.84, 4.78, 3.96], [-0.83, 2.33, 4.4], [3.27, 3.72, 4.89], [1.22, 5.09, 5.4], [1.21, 2.61, 5.84], [-0.84, 3.98, 6.35], [3.26, 5.37, 6.81], [1.2, 6.75, 7.32], [1.21, 4.26, 7.83], [1.19, 1.79, 8.22], [-0.85, 3.15, 8.78], [3.24, 4.57, 9.26], [1.22, 5.92, 9.78], [1.2, 3.44, 10.28], [-0.85, 4.81, 10.58], [-0.79, 2.4, 11.41], [3.2, 3.71, 11.7], [-1.14, 4.75, 12.87], [0.94, 3.47, 12.96], [0.94, 5.93, 13.57], [2.96, 4.62, 14.08], [-1.2, 3.16, 14.65], [0.82, 1.82, 15.16], [0.88, 4.28, 15.5], [2.91, 2.94, 16.15], [2.9, 5.39, 16.57], [-1.2, 4.0, 17.05], [0.84, 2.64, 17.53], [0.85, 5.12, 17.96], [2.9, 3.75, 18.51], [-1.22, 2.36, 18.98], [0.84, 0.97, 19.44], [0.84, 3.47, 19.93], [0.84, 5.96, 20.36], [2.9, 4.59, 20.91], [-1.21, 3.16, 21.43], [0.82, 1.77, 21.79], [0.84, 4.36, 22.32], [9.49, 4.54, 2.51], [7.44, 5.94, 3.01], [7.41, 3.45, 3.42], [5.35, 4.78, 3.95], [5.36, 2.33, 4.39], [9.47, 3.71, 4.92], [7.41, 5.09, 5.37], [7.41, 2.6, 5.84], [5.34, 3.98, 6.32], [9.45, 5.36, 6.82], [7.39, 6.77, 7.27], [7.39, 4.26, 7.76], [7.4, 1.77, 8.24], [5.33, 3.15, 8.72], [9.41, 4.55, 9.26], [7.38, 5.97, 9.59], [7.37, 3.37, 10.14], [5.29, 4.78, 10.53], [5.44, 2.4, 11.43], [9.36, 3.7, 11.68], [7.39, 5.12, 11.78], [5.11, 4.74, 12.88], [7.08, 3.29, 13.22], [7.05, 6.01, 13.88], [9.09, 4.59, 14.04], [5.0, 3.16, 14.7], [7.05, 1.77, 15.16], [7.05, 4.27, 15.61], [9.11, 2.91, 16.03], [9.08, 5.38, 16.55], [4.98, 4.0, 17.09], [7.04, 2.63, 17.53], [7.03, 5.12, 18.01], [9.1, 3.74, 18.46], [4.98, 2.36, 18.99], [7.04, 0.96, 19.44], [7.03, 3.47, 19.93], [7.04, 5.96, 20.38], [9.09, 4.58, 20.89], [4.99, 3.16, 21.44], [7.02, 1.77, 21.78], [7.03, 4.36, 22.32], [7.43, 8.41, 2.51], [5.38, 9.81, 3.02], [5.34, 7.31, 3.42], [3.29, 8.64, 3.96], [3.29, 6.19, 4.39], [7.41, 7.59, 4.9], [5.34, 8.96, 5.39], [5.34, 6.47, 5.82], [3.27, 7.83, 6.33], [7.39, 9.24, 6.83], [5.34, 10.63, 7.29], [5.32, 8.11, 7.77], [5.32, 5.63, 8.19], [3.25, 6.99, 8.73], [7.35, 8.43, 9.26], [5.32, 9.83, 9.6], [5.29, 7.22, 10.16], [3.23, 8.64, 10.52], [7.34, 7.56, 11.69], [5.34, 8.97, 11.78], [3.01, 8.63, 12.86], [5.0, 7.17, 13.24], [4.96, 9.88, 13.86], [7.02, 8.48, 14.05], [2.91, 7.02, 14.66], [4.97, 5.65, 15.22], [4.97, 8.14, 15.61], [7.04, 6.81, 16.15], [7.03, 9.26, 16.56], [2.9, 7.86, 17.06], [4.97, 6.5, 17.57], [4.97, 8.98, 18.0], [7.03, 7.62, 18.5], [2.91, 6.22, 18.99], [4.97, 4.82, 19.46], [4.96, 7.33, 19.95], [4.97, 9.82, 20.38], [7.03, 8.45, 20.9], [2.92, 7.02, 21.44], [4.95, 5.63, 21.79], [4.97, 8.22, 22.32], [13.62, 8.4, 2.51], [11.57, 9.8, 3.01], [11.54, 7.31, 3.42], [9.48, 8.65, 3.96], [9.49, 6.19, 4.39], [13.6, 7.58, 4.91], [11.54, 8.96, 5.38], [11.53, 6.47, 5.83], [9.47, 7.84, 6.34], [13.6, 9.23, 6.82], [11.53, 10.63, 7.27], [11.53, 8.13, 7.78], [11.51, 5.63, 8.2], [9.45, 7.01, 8.74], [13.57, 8.45, 9.29], [11.52, 9.85, 9.61], [11.5, 7.24, 10.15], [9.43, 8.68, 10.52], [9.55, 6.27, 11.4], [13.52, 7.55, 11.68], [11.54, 8.99, 11.78], [9.2, 8.69, 12.86], [11.15, 7.18, 13.22], [11.14, 9.91, 13.86], [13.2, 8.49, 14.05], [9.1, 7.05, 14.67], [11.14, 5.64, 15.19], [11.17, 8.15, 15.6], [13.23, 6.81, 16.14], [13.23, 9.25, 16.57], [9.11, 7.88, 17.06], [11.16, 6.49, 17.55], [11.17, 8.98, 18.0], [13.23, 7.61, 18.5], [9.1, 6.22, 18.98], [11.16, 4.82, 19.45], [11.16, 7.33, 19.94], [11.17, 9.82, 20.38], [13.22, 8.45, 20.9], [9.11, 7.02, 21.44], [11.14, 5.63, 21.79], [11.16, 8.22, 22.32], [3.24, 6.21, 11.57]], "top_of_the_easiest_route_A": [[3.16, 2.96, 0.66], [1.23, 4.42, 1.05], [1.23, 1.7, 1.67], [-0.83, 3.09, 1.84], [2.9, 2.94, 22.71], [2.79, 5.34, 23.58], [-1.18, 4.05, 23.87], [0.8, 2.63, 23.99], [9.36, 2.96, 0.66], [7.43, 4.42, 1.05], [7.43, 1.7, 1.67], [5.36, 3.09, 1.84], [9.1, 2.94, 22.71], [8.98, 5.34, 23.58], [5.01, 4.05, 23.87], [6.99, 2.63, 23.99], [7.29, 6.82, 0.66], [5.36, 8.28, 1.05], [5.36, 5.57, 1.67], [3.3, 6.95, 1.84], [7.03, 6.8, 22.71], [6.92, 9.2, 23.58], [2.94, 7.92, 23.87], [4.93, 6.49, 23.99], [13.49, 6.82, 0.66], [11.56, 8.28, 1.05], [11.56, 5.57, 1.67], [9.49, 6.95, 1.84], [13.23, 6.8, 22.71], [13.11, 9.2, 23.58], [9.14, 7.92, 23.87], [11.12, 6.49, 23.99], [3.3, 4.54, 2.5], [1.25, 5.94, 3.01], [1.22, 3.44, 3.42], [-0.83, 4.78, 3.96], [-0.83, 2.33, 4.39], [3.29, 3.71, 4.89], [1.23, 5.08, 5.38], [1.22, 2.6, 5.82], [-0.84, 3.97, 6.36], [3.28, 5.36, 6.81], [1.21, 6.74, 7.28], [1.22, 4.24, 7.78], [1.2, 1.77, 8.2], [-0.84, 3.15, 8.8], [3.27, 4.56, 9.25], [1.22, 5.93, 9.62], [1.2, 3.39, 10.18], [-0.9, 4.76, 10.82], [-0.81, 2.28, 11.34], [3.28, 3.74, 11.66], [1.29, 5.18, 11.84], [0.8, 6.07, 13.89], [2.91, 4.65, 14.0], [-1.14, 3.7, 13.58], [0.79, 1.83, 15.12], [0.79, 4.25, 15.51], [2.88, 2.97, 16.16], [2.87, 5.4, 16.55], [-1.23, 4.02, 17.03], [0.82, 2.65, 17.52], [0.82, 5.12, 17.98], [2.89, 3.76, 18.51], [-1.23, 2.38, 18.96], [0.83, 0.98, 19.45], [0.82, 3.48, 19.94], [0.83, 5.96, 20.37], [2.89, 4.6, 20.91], [-1.22, 3.17, 21.43], [0.82, 1.77, 21.79], [0.83, 4.36, 22.32], [9.49, 4.54, 2.51], [7.45, 5.94, 3.02], [7.41, 3.44, 3.43], [5.36, 4.78, 3.95], [5.37, 2.33, 4.39], [9.48, 3.71, 4.9], [7.42, 5.08, 5.39], [7.41, 2.59, 5.85], [5.35, 3.97, 6.32], [9.47, 5.35, 6.82], [7.41, 6.74, 7.3], [7.41, 4.24, 7.79], [7.4, 1.74, 8.27], [5.34, 3.15, 8.71], [9.45, 4.54, 9.25], [7.44, 5.91, 9.68], [7.4, 3.32, 10.19], [5.36, 4.82, 10.54], [5.28, 2.38, 11.14], [9.48, 3.68, 11.67], [7.45, 4.94, 11.94], [5.21, 4.66, 12.9], [6.95, 2.65, 12.84], [7.06, 6.13, 13.88], [9.08, 4.66, 14.01], [4.99, 3.19, 14.74], [7.0, 1.79, 15.18], [7.05, 4.3, 15.54], [9.08, 2.95, 16.15], [9.08, 5.4, 16.58], [4.96, 4.03, 17.09], [7.01, 2.65, 17.54], [7.02, 5.13, 17.99], [9.08, 3.76, 18.51], [4.96, 2.38, 19.0], [7.02, 0.98, 19.44], [7.02, 3.48, 19.94], [7.03, 5.97, 20.37], [9.08, 4.6, 20.9], [4.98, 3.17, 21.44], [7.01, 1.77, 21.78], [7.03, 4.36, 22.32], [7.43, 8.4, 2.51], [5.38, 9.8, 3.01], [5.35, 7.31, 3.42], [3.29, 8.64, 3.95], [3.3, 6.19, 4.39], [7.41, 7.58, 4.91], [5.36, 8.95, 5.38], [5.35, 6.46, 5.82], [3.28, 7.83, 6.33], [7.4, 9.23, 6.82], [5.36, 10.62, 7.29], [5.34, 8.12, 7.76], [5.35, 5.63, 8.2], [3.27, 6.99, 8.72], [7.37, 8.4, 9.24], [5.35, 9.81, 9.63], [5.33, 7.25, 10.12], [3.26, 8.66, 10.53], [3.42, 6.27, 11.4], [7.29, 7.44, 11.68], [5.33, 8.96, 11.83], [3.05, 8.64, 12.88], [4.96, 7.11, 13.22], [5.03, 9.98, 13.9], [7.02, 8.62, 13.98], [2.89, 7.05, 14.7], [4.95, 5.65, 15.2], [4.98, 8.16, 15.57], [7.02, 6.84, 16.15], [7.01, 9.31, 16.5], [2.9, 7.87, 17.08], [4.95, 6.51, 17.55], [4.96, 9.0, 17.98], [7.02, 7.64, 18.5], [2.89, 6.22, 18.99], [4.96, 4.84, 19.46], [4.95, 7.35, 19.94], [4.97, 9.83, 20.37], [7.02, 8.46, 20.9], [2.92, 7.03, 21.44], [4.95, 5.64, 21.79], [4.96, 8.23, 22.32], [13.62, 8.4, 2.51], [11.58, 9.8, 3.01], [11.54, 7.31, 3.42], [9.49, 8.64, 3.96], [9.5, 6.19, 4.39], [13.61, 7.58, 4.91], [11.55, 8.95, 5.38], [11.54, 6.46, 5.83], [9.48, 7.83, 6.33], [13.6, 9.22, 6.82], [11.54, 10.62, 7.26], [11.54, 8.11, 7.77], [11.53, 5.63, 8.2], [9.48, 6.98, 8.73], [13.6, 8.41, 9.28], [11.52, 9.81, 9.58], [11.52, 7.24, 10.17], [9.43, 8.64, 10.51], [9.55, 6.23, 11.42], [13.54, 7.57, 11.75], [11.48, 9.0, 11.8], [9.2, 8.43, 12.85], [11.21, 7.17, 13.25], [11.21, 9.87, 13.92], [13.22, 8.57, 14.05], [9.11, 7.04, 14.76], [11.16, 5.65, 15.21], [11.17, 8.15, 15.63], [13.23, 6.84, 16.14], [13.2, 9.28, 16.58], [9.08, 7.91, 17.08], [11.14, 6.51, 17.56], [11.15, 9.0, 18.02], [13.22, 7.63, 18.5], [9.09, 6.24, 18.99], [11.15, 4.84, 19.45], [11.15, 7.34, 19.95], [11.16, 9.83, 20.38], [13.21, 8.46, 20.9], [9.11, 7.03, 21.44], [11.14, 5.64, 21.79], [11.16, 8.22, 22.33], [1.06, 3.1, 12.86]]}, "run_times": ["search for forms and paths on the learned potential PET-MAD, 21 runs (107 to 201 atoms): 1 to 2,328 s each on 8 vCPUs (AMD EPYC, AMD EPYC 9755, Intel Xeon).", "search for forms and paths on the learned potential PET-MAD, 2 runs (199 to 201 atoms): 2,744 to 3,603 s each on 16 vCPUs (AMD EPYC 9755, Intel Xeon 6975P-C).", "force constants on the learned potential PET-MAD, from which DFT's optimiser starts, 21 runs (199 to 201 atoms): 73 to 416 s each on 8 vCPUs (AMD EPYC 9755).", "r²SCAN relaxations of forms, paths and saddles in the DFT code, 24 runs (199 to 201 atoms): 12 to 124 s each on one H100.", "r²SCAN single point, with a search for lower electronic states, in the DFT code, 22 runs (199 to 201 atoms): 62 to 101 s each on one H100.", "PBEsol stresses of the perfect crystal, for its lattice, in the DFT code (1 atoms): 4 s on 16 vCPUs (AMD EPYC).", "PBEsol single point, with a search for lower electronic states, in the DFT code, 10 runs (199 to 201 atoms): 31 to 37 s each on one H100.", "RPBE stresses of the perfect crystal, for its lattice, in the DFT code (1 atoms): 5 s on 16 vCPUs (AMD EPYC).", "RPBE single point, with a search for lower electronic states, in the DFT code, 9 runs (199 to 201 atoms): 33 to 49 s each on one H100.", "RPBE single point, with a search for lower electronic states, in the DFT code (200 atoms): 35 s on one H200.", "r²SCAN relaxations of forms, paths and saddles in the DFT code, 11 runs (107 to 108 atoms): 127 to 453 s each on 8 vCPUs (AMD EPYC, Intel Xeon).", "r²SCAN single point, with a search for lower electronic states, in the DFT code, 6 runs (107 to 108 atoms): 29 to 34 s each on one H200.", "PBEsol single point, with a search for lower electronic states, in the DFT code, 5 runs (107 to 108 atoms): 311 to 593 s each on 8 vCPUs (AMD EPYC, Intel Xeon).", "RPBE single point, with a search for lower electronic states, in the DFT code, 5 runs (107 to 108 atoms): 339 to 633 s each on 8 vCPUs (AMD EPYC, Intel Xeon).", "r²SCAN single point, with a search for lower electronic states, in the DFT code (108 atoms): 371 s on 16 vCPUs (AMD EPYC)."]}